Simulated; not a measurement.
{"property": "binding of a point defect to a dislocation", "host": "ZnSe", "host_structure": "zinc-blende", "dislocation": "30° Shockley partial", "burgers_vector": "1/6⟨112⟩, 2.31 Å long", "line": "⟨110⟩", "glide_plane": "{111}", "core": "Se core", "form": "a bonding that the learned potential proposed", "defect": "N in place of Se", "series": ["Substitutes for Se, and its vacancy, at the 30° Shockley partial (Se core) in ZnSe, by defect", "N in place of Se at the dislocations of ZnSe, by dislocation"], "definition": "The defect's energy in the perfect crystal less that at its best place found at the core, each over the same cell without it, so that a positive value means attraction. The defect is defined by the atoms added and removed, and may take any shape. The main value has the Fermi level at the middle of each method's own gap, and on each side the charge that HSE06 makes stable there, among those found. The cores' own bands keep their filling.", "cell": "A periodic cell of 576 atoms, 16.0 Å long along the line, has two straight dislocations of opposite sign, joined by a ribbon of intrinsic stacking fault. Each lies 19 Å from the nearest other, and the cell was strained to cancel its mean stress, except along the line. The two cores are chemically unlike, and can carry opposite charges, which shifts each one's electrostatic potential. One dislocation takes the defect.", "method": "Plane-wave PAW DFT in our DFT code, at 0 K, with no vibrations or spin–orbit coupling. Every run has a cutoff of 330 eV (the middle of its fade, and below the program's default for many elements), with our DFT code's larger frozen core for Se, and Gaussian smearing of 0.01 eV. r²SCAN relaxed the structures, at its own lattice. The values in HSE06 and a dielectric-dependent r²SCAN hybrid (15.6% exact exchange, which is 1/ε∞ in r²SCAN) are single points on those. Each supercell's energy follows our DFT code's search for lower electronic states, magnetic ones included. The reference is a perfect supercell of 576 atoms with the same length along the line. Forces are under 0.02 eV/Å, at the k-point (¼, ¼, ¼). Charged cells have Kumagai and Oba's correction, with r²SCAN's static permittivity (a mean of 9.5), and the two cells are aligned by the potential at the atoms farthest from the cores. A charge counts only where our own test finds its carriers bound to the defect, and not spread through the cell or along a core. A carrier that only a hybrid's own relaxation would trap is missed.", "search": "At the core the learned potential PET-MAD made 68 relaxations, from unlike sites and from random leaps. At each charge of the main search another learned potential relaxed 45 starts. DFT relaxed 32 structures: the lowest of those and some sites picked for their strain or bonding, and at other charges its own lowest and some with a bond opened, and some for their likeness to the crystal's best. The perfect crystal was searched likewise, with 7 in DFT.", "known_errors": "This kind of calculation missed its small check against measurements. In Si, r²SCAN binds neutral O 44% and neutral B 90% more strongly than measured, and neutral Au 53% more weakly, though measurements average over sites. A weaker check of sites, mostly against images of nitride alloys, passed with 9 of 10: in eight cases in GaN, AlN and diamond (four from one experiment) r²SCAN puts the solute on the observed side of the core, as its size alone would, and in GaN it picks the dislocation that gathers more Al, but not the one that gathers more Mg. Binding energies in other hosts, and the charge levels, are unchecked. In 15 repeats, a cell with 1.8 times the atoms changed r²SCAN's binding by 0.025 eV (3%) on average, and by up to 0.08 eV (20%) for a charged dopant in GaAs. In 5, a longer line changed it by 0.016 eV (1%) on average. In 29 random cases, two searches from different seeds, one twice as wide and neither with exchanges of atoms, gave main values within 0.05 eV in 25. For a vacancy and an interstitial in SiC they differed by 0.6 and 0.7 eV (19 and 66%). In 6 cases the energy at some charge differed by over 0.1 eV, so the other charges and the levels are less sure. On 67 bindings in 14 semiconductors, r²SCAN in VASP differed by 0.024 eV (2%) on average, and at most by 0.18 eV (43%), for Cu in InP. That leaves out five in which VASP ended in another spin state, and those in which it gave no value. In 58 tests of r²SCAN, PBEsol and RPBE on small cells, these settings gave forces within 0.5% of those at 600 eV with the default cores.", "doubts": ["A charged defect's binding here includes the electrostatic potential of a charged line, which depends on the distance to the other core, and in a real crystal on its screening.", "Some of these results are doubtful; see the notes after them."], "charge": {"at_the_core": 1, "in_the_perfect_crystal": -1}, "binding_energy_eV": {"r²SCAN": -0.12, "HSE06": 0.21, "dielectric-dependent r²SCAN hybrid": 0.01}, "agreement": "They disagree on the sign. They span 0.33 eV, or 291% of their mean size.", "by_charge": {"+3": {"r²SCAN at the core": "4 Zn at 1.94–1.96 Å, 0.0 μB, but not stable while the clean core is neutral, so the core itself may hold these carriers", "r²SCAN in the perfect crystal": "not calculated"}, "+2": {"r²SCAN at the core": "3 Zn at 1.94 Å, 1.0 μB, but not stable while the clean core is neutral, so the core itself may hold these carriers", "r²SCAN in the perfect crystal": "not calculated"}, "+1": {"r²SCAN at the core": "4 Zn at 1.94–1.96 Å, 0.0 μB", "r²SCAN in the perfect crystal": "leaves holes in a band"}, "0": {"r²SCAN at the core": "4 Zn at 1.93–1.95 Å, 1.0 μB", "r²SCAN in the perfect crystal": "3 Zn at 1.95 Å, 1.0 μB, and metastable, as freeing carriers to a band gains 0.45 eV"}, "−1": {"r²SCAN at the core": "4 Zn at 1.93–1.96 Å, 0.0 μB", "r²SCAN in the perfect crystal": "4 Zn at 1.96 Å, 0.0 μB", "binding_eV": {"r²SCAN": -0.19, "HSE06": -0.22}}}, "charge_levels": {"about": "Transitions between the charges that count, in eV above the perfect crystal's valence edge, so with no shallow, hydrogen-like ones. HSE06 has only the charges that r²SCAN makes stable in or near its gap, at the core or in the crystal. The core's are given only within the window in which the clean core stays neutral, as judged by the clean array's bands and by opening or forming a bond to trap two carriers, with like trials of one. Here it's narrowed by a deeper trap, which separate runs found by relaxing a guest's charged form without the guest.", "r²SCAN": {"crystal's_gap": 1.88, "in_the_perfect_crystal": "none found", "window": [0.73, 1.77], "at_the_core": {"+1/−1": 0.97}, "binding_eV_with_the_Fermi_level_at_the_window's_ends": [0.3, -0.19]}, "HSE06": {"crystal's_gap": 2.42, "in_the_perfect_crystal": "none found", "window": [1.09, 2.31], "at_the_core": {"+1/−1": 1.43}, "binding_eV_with_the_Fermi_level_at_the_window's_ends": [0.46, -0.22]}}, "by_place": {"about": "r²SCAN's binding at each unlike place that it relaxed, with the charge −1 there and in the perfect crystal.", "columns": ["x from the core's middle (Å)", "y", "the clean site's volume (% over the crystal's)", "nearest atoms", "binding (eV)"], "rows": [[-8.8, -10.1, 0.0, "4 Zn at 1.96 Å", 0.0, "between the dislocations"], [4.9, -0.4, -1.1, "4 Zn at 1.93–1.96 Å", -0.19], [-4.2, -3.6, -1.7, "4 Zn at 1.95–1.97 Å", -0.2], [-5.3, -0.3, -0.9, "4 Zn at 1.94–1.96 Å", -0.21], [-0.8, -3.6, -2.4, "4 Zn at 1.93–1.97 Å", -0.3], [-0.2, 2.9, 3.8, "4 Zn at 1.96–1.98 Å", -0.58], [1.4, -0.5, 8.7, "3 Zn at 1.85–1.87 Å", -1.07]]}, "structures_in_r²SCAN": {"about": "Of the main states. Atoms are given in Å from the guest, with z along the line, and at the core y normal to {111}. The crystal's nearest neighbours are 2.45 Å apart. A Löwdin charge depends on its basis, and suits only a comparison of the two places.", "clean_core": {"period_ang": 8.01, "in_8.01_ang_of_line": {"rings_of_3_4_5_or_7_atoms": {"4": 1}, "atoms_without_their_four_usual_neighbours": {"Se bonded to 3 Zn": 2}}, "shortest_and_longest_bonds_ang": {"Zn–Se": [2.36, 2.58]}, "least_and_greatest_bond_angle_deg": [85, 134]}, "at_the_core": {"ang_from_the_core's_middle": 3.8, "side": "the extra half-plane's (compressed)", "clean_site's_Voronoi_volume_percent_over_the_crystal's": -2.4, "clean_site's_neighbours": {"Zn": 4}, "electron's_potential_energy_at_the_clean_site_over_the_far_atoms'_eV": 0.46, "nearest_atoms": "4 Zn at 1.94–1.96 Å", "ang_off_its_site": 0.21, "host_atoms_that_moved_over_0.3_bonds": 3, "Lowdin_charge_e": -1.63, "moment_added_to_the_cell_muB": 0.0, "charge_correction_eV": 0.08, "atoms": ["N 0.00 0.00 0.00", "Zn -0.93 0.62 1.59", "Zn -0.99 0.61 -1.55", "Zn 0.01 -1.94 0.02", "Zn 1.81 0.71 -0.17", "Se -1.15 3.19 1.17", "Se -1.23 3.19 -1.26", "Se 3.31 0.16 1.76", "Se 1.09 -3.03 1.99", "Se 1.12 -3.08 -1.94", "Se -2.27 -3.06 0.15", "Se -0.07 0.13 -3.83", "Se -3.43 0.11 -1.74", "Se -0.13 0.25 3.94", "Se 3.34 0.13 -2.12", "Se 2.20 3.26 -0.45", "Se -3.37 0.15 2.17"]}, "in_the_perfect_crystal": {"nearest_atoms": "4 Zn at 1.96 Å", "ang_off_its_site": 0.0, "host_atoms_that_moved_over_0.3_bonds": 0, "Lowdin_charge_e": -1.61, "moment_added_to_the_cell_muB": 0.0, "charge_correction_eV": 0.07, "atoms": ["N 0.00 0.00 0.00", "Zn 0.00 -1.96 0.00", "Zn 1.85 0.65 0.00", "Zn -0.92 0.65 1.60", "Zn -0.92 0.65 -1.60", "Se -1.13 3.17 -1.96", "Se -3.36 0.01 -1.96", "Se 3.38 0.01 -1.93", "Se 1.12 -3.19 -1.93", "Se 2.27 3.17 0.00", "Se -2.23 -3.19 0.00", "Se -1.13 3.17 1.97", "Se -3.36 0.01 1.97", "Se 1.12 -3.19 1.94", "Se 3.38 0.01 1.94", "Se -0.02 0.01 -3.91", "Se -0.02 0.01 3.91"]}}, "notes_on_the_results": {"doubts": ["In r²SCAN the defect is hardly bound or is repelled, so the value is only that of the best place tried, 4 Å from the core's middle, and would tend to zero farther out."]}, "run_times": ["r²SCAN relaxation of the host alone in the dipole's cell, with a search for lower electronic states, in our DFT code (576 atoms): 45 s on one H100.", "a search of a defect's sites and shapes, with the learned potential PET-MAD, 2 runs (576 atoms): 174 to 201 s each on 16 vCPUs (AMD EPYC, Intel Xeon).", "r²SCAN relaxation of the defect in the dipole's cell, with a search for lower electronic states, in our DFT code, 32 runs (576 atoms): 47 to 341 s each on one H100.", "relaxations with a learned potential, and not DFT, 8 runs (576 atoms): 2 to 18 s each on one shared H100.", "r²SCAN relaxation of the host after the guest has left, in the dipole's cell, with a search for lower electronic states, in our DFT code, 5 runs (576 atoms): 51 to 66 s each on one H100.", "HSE06 single point of the defect in the dipole's cell, with a search for lower electronic states, in our DFT code, 4 runs (576 atoms): 108 to 112 s each on one H100.", "HSE06 single point of the host alone in the dipole's cell, with a search for lower electronic states, in our DFT code (576 atoms): 102 s on one H100.", "r²SCAN relaxation of carriers that the clean core traps, in the dipole's cell, with a search for lower electronic states, in our DFT code, 7 runs (576 atoms): 47 to 299 s each on one H100.", "HSE06 single point of carriers that the clean core traps, in the dipole's cell, with a search for lower electronic states, in our DFT code, 3 runs (576 atoms): 99 to 110 s each on one H100.", "dielectric-dependent r²SCAN hybrid single point of the defect in the dipole's cell, with a search for lower electronic states, in our DFT code (576 atoms): 146 s on one H100.", "dielectric-dependent r²SCAN hybrid single point of the host alone in the dipole's cell, with a search for lower electronic states, in our DFT code (576 atoms): 134 s on one H100.", "r²SCAN relaxation of the host alone in the perfect supercell, with a search for lower electronic states, in our DFT code (576 atoms): 46 s on one H100.", "r²SCAN relaxation of the defect in the perfect supercell, with a search for lower electronic states, in our DFT code, 7 runs (576 atoms): 46 to 91 s each on one H100.", "HSE06 single point of the defect in the perfect supercell, with a search for lower electronic states, in our DFT code, 2 runs (576 atoms): 110 to 112 s each on one H100.", "HSE06 single point of the host alone in the perfect supercell, with a search for lower electronic states, in our DFT code (576 atoms): 96 s on one H100.", "dielectric-dependent r²SCAN hybrid single point of the defect in the perfect supercell, with a search for lower electronic states, in our DFT code (576 atoms): 147 s on one H100.", "dielectric-dependent r²SCAN hybrid single point of the host alone in the perfect supercell, with a search for lower electronic states, in our DFT code (576 atoms): 143 s on one H100."]}